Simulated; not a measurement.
{"formula": "K4AgCl6", "space_group": "P4/mnc", "property": "magnetic ground state among collinear orders", "method": {"name": "r²SCAN+rVV10", "program": "dft", "known_error": "On insulators without a U in our tests, it told rightly whether a magnet has a net moment or is an antiferromagnet in 124 of 135, missed measured ordered moments by 0.4 μB on average, and gave an order to 9 of 22 that really have none. Its competing phases and elements may have used any of our builds. Put on one zero, their energies agreed within 0.13 meV per atom in nine of ten, but about one magnetic run in fifty ended in another state."}, "notes": ["The moments are spins alone, and a site's is that within a sphere whose radius is about 0.4 of its atom's shortest bond.", "A label such as Cl1 counts that element's sites, in the structure's order.", "Without a U, the gap in r²SCAN+rVV10 of a compound with moments on an open d shell can be several times too narrow."], "caution": "Some of these results are doubtful; see the notes after them.", "values": {"magnetic_order": "antiferromagnetic", "kind_of_order_is_decided_in_this_method": true, "net_moment_μB_per_formula_unit": 0.0, "site_moments_μB": {"Ag": [0.37, -0.37], "Cl1": [0.14, -0.14], "Cl2": [0.06, -0.06]}, "list_of_orders": [{"order": "the ground state's order (spins opposed in all of the Ag–Ag pairs at 7.23 Å)", "energy_meV_per_magnetic_atom": -3.8}, {"order": "spins opposed in half of the Ag–Ag pairs at 7.23 Å", "energy_meV_per_magnetic_atom": -2.0}, {"order": "parallel spins", "energy_meV_per_magnetic_atom": 0}, {"order": "no moments", "energy_meV_per_magnetic_atom": 63}]}, "structure": {"cell": {"a": 8.326, "c": 8.408}, "sites": [["K", "8g", 0.1573, 0.6573, 0.25], ["Ag", "2a", 0, 0, 0], ["Cl", "4e", 0, 0, 0.2864], ["Cl", "8h", 0.1168, 0.3137, 0]], "relaxed_in": "r²SCAN+rVV10", "starting_structure": "a calculated one from the Alexandria database"}, "ground_state": {"method": "r²SCAN+rVV10", "program": "dft", "energy_above_hull_meV_per_atom": 22}, "notes_on_the_results": {"notes": ["By their coarse meshes of k-points, the list's energies can be several meV off.", "Spins are opposed in all of the Ag–Ag pairs at 7.23 Å and in none at 8.33 Å. The spins form alternating (001) layers, 4.2 Å apart. With its spins parallel, the net moment is 1.00 μB per formula unit, which counts the spin outside the spheres too.", "This is the lowest state found from four collinear starts. The list's distances and energies, per Ag, are from rougher runs with fewer k-points, on the structure relaxed from parallel spins. With the full k-points, and relaxed only where that promised a gain, this state lies 3.7 meV per Ag below parallel spins. Relaxing this order promised next to no gain, so its structure is the one to which the parallel start relaxed. In the list, the states at 0 and +63 are metals."]}}